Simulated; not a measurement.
{"formula": "CsRb2RuCl6", "space_group": "R-3m", "property": "relaxed structure and formation energy", "method": {"name": "r²SCAN+rVV10", "program": "dft"}, "notes": ["A learned potential took the relaxation's first steps, and DFT finished it. No distortion of lower symmetry was looked for, except any that an order of spins or orbitals brings, so the crystal may be unstable against one.", "The hull is built from a list of measured and predicted phases of these elements, in the same method. Most of those were relaxed by a learned potential and then loosely by DFT, which in a few left the potential's cell as it was.", "In our tests the cohesive energies of 22 transition metals missed by 0.4 eV per atom on average, and a compound carries its elements' errors in proportion.", "A label such as Rb1 counts that element's sites, in the structure's order.", "The formation energy is relative to bcc Cs, bcc Rb, hcp Ru and Cl₂ molecules.", "Our list of phases has no other structure of this formula, so none was compared.", "Without a U, the gap in r²SCAN+rVV10 of a compound with moments on an open d shell can be several times too narrow.", "The calculation leaves out spin–orbit coupling, which is strong on Ru, and can change or remove the moments, and with them the order and any gap.", "r²SCAN+rVV10 can choose the wrong magnetic order, or give one to a crystal that really has none."], "caution": "Some of these results are doubtful; see the notes after them.", "structure": {"cell": {"a": 7.03, "c": 48.883}, "sites": [["Cs", "6c", 0, 0, 0.085], ["Rb", "6c", 0, 0, 0.1887], ["Rb", "6c", 0, 0, 0.3556], ["Ru", "3a", 0, 0, 0], ["Ru", "3b", 0, 0, 0.5], ["Cl", "18h", 0.1578, 0.8422, 0.5285], ["Cl", "18h", 0.1592, 0.8408, 0.9716]], "relaxed_in": "r²SCAN+rVV10", "before_relaxation": {"source": "a calculated one from the Alexandria database", "space_group": "R-3m", "cell": {"a": 7.253, "c": 49.411}, "sites": [["Cs", "6c", 0, 0, 0.0856], ["Rb", "6c", 0, 0, 0.1872], ["Rb", "6c", 0, 0, 0.3543], ["Ru", "3a", 0, 0, 0], ["Ru", "3b", 0, 0, 0.5], ["Cl", "18h", 0.1538, 0.8462, 0.5285], ["Cl", "18h", 0.155, 0.845, 0.9716]]}}, "values": {"formation_energy_eV_per_atom": -1.711, "energy_above_hull_meV_per_atom": 63, "cohesive_energy_eV_per_atom": 3.41, "band_gap_eV": 0.52, "gap_is_direct": false, "least_direct_gap_eV": 0.65, "density_g_per_cm3": 2.94, "volume_Å3_per_atom": 34.87, "magnetic_order": "ferromagnetic", "kind_of_order_is_decided_in_this_method": false, "net_moment_μB_per_formula_unit": 1.0, "dimensions_of_bonding": 3, "is_polar": false, "nearest_neighbours_Å": {"Ru–Cl": 2.37, "Rb–Cl": 3.26, "Cs–Cl": 3.36}, "neighbours": {"Cs": "6 Cl (3 at 3.36 and 3 at 3.38 Å)", "Rb1 and Rb2": "9 Cl at 3.26 to 3.53 Å", "Ru1 and Ru2": "6 Cl at 2.37 to 2.39 Å [RuCl₆ octahedron]", "Cl1 and Cl2": "1 Ru at 2.37 to 2.39 Å, 3 Rb at 3.26 to 3.53 Å and 1 Cs at 3.36 to 3.38 Å"}, "lowest_mixture_of_other_formulas": [{"formula": "Cs3Ru2Cl9", "space_group": "P6_3/mmc", "share_of_atoms": 0.467, "formation_energy_eV_per_atom": -1.57, "structure_is_from": "the Materials Project"}, {"formula": "RbCl", "space_group": "Pm-3m", "share_of_atoms": 0.3, "formation_energy_eV_per_atom": -2.282, "structure_is_from": "the Materials Project"}, {"formula": "Rb3Ru2Cl9", "space_group": "P6_3/mmc", "share_of_atoms": 0.233, "formation_energy_eV_per_atom": -1.531, "structure_is_by_analogy": true}], "energy_above_that_mixture_meV_per_atom": 63}, "notes_on_the_results": {"notes": ["The RbCl in the mixture lies 5 meV per atom below its usual form, which is in space group Fm-3m (COD 9009736).", "The magnetic order is undecided, since the lowest states are too close to rank with confidence. The spins lie 7.0 Å or more apart and hardly couple, so they would be paramagnetic at all but the lowest temperatures.", "A distortion to a lower symmetry shifts atoms by up to 0.01 Å, which is averaged out in the structure that is given.", "The band gap is indirect, from the zone-boundary point k = (0, 0.5, 1) to Γ. Both edges of the gap belong to the minority spin. The least direct gap within one spin lies at the zone-boundary point k = (0, 0.5, 1). Here k is in the reciprocal axes of the conventional cell."], "on_the_method": {"known_error": "On compounds with a large volume per atom in our tests, it missed measured formation enthalpies by 0.06 eV per atom and volumes by 1.7% on average. Its competing phases and elements may have used any of our builds. Put on one zero, their energies agreed within 0.13 meV per atom in nine of ten, but about one magnetic run in fifty ended in another state."}}, "run_times": {"relaxation_and_ground_state": ["The learned potential PET-MAD, first guess at the structure, which DFT may not use (20 atoms): 17 s on 4 vCPUs (AMD EPYC).", "r²SCAN+rVV10 single point (20 atoms, 16 k-points, spin-polarised): 4.8 min on 4 vCPUs (Intel Xeon).", "r²SCAN+rVV10 single point, 11 runs (spin-polarised): from 20 s (20 atoms, 49 k-points, light settings) to 7.8 min (20 atoms, 144 k-points) on 16 vCPUs, summing to 20 min.", "r²SCAN+rVV10 relaxation, 6 runs (20 atoms, spin-polarised): from 69 s to 7.5 min (both of those: 64 k-points, 4 steps) on 16 vCPUs, summing to 22 min.", "r²SCAN+rVV10 single point (20 atoms, 49 k-points, light settings): 27 s on 4 vCPUs (Intel Xeon).", "r²SCAN+rVV10 single point, 19 runs (spin-polarised): from 14 s (20 atoms, 32 k-points, light settings) to 7.5 min (80 atoms, 50 k-points) on 16 vCPUs, summing to 26 min.", "r²SCAN+rVV10 relaxation, 3 runs (spin-polarised): from 29 s (20 atoms, 36 k-points, 6 steps) to 2.4 min (80 atoms, 8 k-points, 4 steps) on 16 vCPUs, summing to 4.5 min.", "r²SCAN+rVV10 single point with band energies, 2 runs (20 atoms, 64 k-points, spin-polarised): 53 s (bands at 17 k-points) and 73 s (bands at 77 k-points) on 16 vCPUs (Intel Xeon).", "Together these used 20 vCPU-hours."]}}